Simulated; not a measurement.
{"formula": "Sc4IrZnGa2", "space_group": "R-3m", "property": "optical response and colour of a metal", "method": {"name": "r²SCAN", "program": "dft", "known_error": "In our tests on 21 metals, its reflectance near 633 nm missed the measured one by 4 percentage points in the median, but by 19 to 28 in copper, TiN and AuAl₂, and in an earlier test by 38 in VN."}, "notes": ["The spectrum is that of independent particles, without local fields or spin–orbit coupling. The free electrons' damping isn't calculated, but taken as 0.1 eV. The transitions between bands are smeared by 0.1 eV, and their lifetimes, which would smooth peaks and dips, are left out.", "A reflectance is a flat surface's at normal incidence, and the colour is that of its mirror reflection in daylight. They and ε are means over polarisations. The film is free-standing and has that mean ε, and the sunlight is AM1.5G. The sphere is far smaller than the wavelength, and a value for a range is a mean over photon energy.", "The lowest plasmon is taken as the first energy at which ε₁ rises through zero with an ε₂ under 2, or under 5 if that zero is sharp. The strongest peak of energy loss can lie far higher. Over 8 eV ε₁ often grazes zero, so the plasmon can be many eV wide, and another zero could have counted. Its energy hasn't been tested against measurement."], "values": {"unscreened_plasma_energy_of_free_electrons_eV": 3.31, "least_unscreened_plasma_energy_over_polarisations_eV": 3.2, "polarisation_of_plasmon_and_onset": "none, as they are those of the mean ε", "lowest_plasmon_eV": 13.76, "interband_onset_eV": null, "reflectance_percent": {"450 nm": 46, "550 nm": 48, "633 nm": 49, "650 nm": 50}, "permittivity_at_633_nm": {"ε1": 2.2, "ε2": 17}, "interband_ε2": {"0.5 eV": 53, "0.75 eV": 42, "1 eV": 27, "1.25 eV": 24, "1.5 eV": 21, "2 eV": 17, "3 eV": 14, "5 eV": 10}, "colour_CIELAB": {"L*": 75, "a*": -1, "b*": 2, "C*": 2}, "sunlight_absorbed_by_an_opaque_piece_percent": 46, "daylight_through_a_10_nm_film_percent": 26, "width_of_hyperbolic_range_eV": 0.0, "absorption_of_a_small_sphere_in_water_um2_per_um3": {"400 to 700 nm": 15, "700 to 1350 nm": 5.9}, "mean_interband_ε2_from_800_to_2500_nm": 32}, "structure": {"cell": {"a": 4.676, "c": 22.815}, "sites": [["Sc", "6c", 0, 0, 0.1213], ["Sc", "6c", 0, 0, 0.3722], ["Ir", "3a", 0, 0, 0], ["Zn", "3b", 0, 0, 0.5], ["Ga", "6c", 0, 0, 0.2462]], "relaxed_in": "r²SCAN", "starting_structure": "a calculated one from the Alexandria database"}, "ground_state": {"method": "r²SCAN", "program": "dft", "energy_above_hull_meV_per_atom": 22, "magnetic_order": "none"}, "notes_on_the_results": {"notes": ["The free electrons' plasma energy is 3.31 eV (3.2 across c and 3.5 along c). The mean ε₁ first rises through zero at 1.05 eV, but with an ε₂ of 28 that is too damped to count as a plasmon. The lowest zero that is sharp, or has little loss, is the plasmon at 13.76 eV.", "The mean ε₂ of the transitions between bands is already over 1 at 0.3 eV, the lowest energy that is looked at, so no onset is given. A clear window, in which it stays under 1 just above the plasmon, is looked for only where the plasmon lies under 5 eV.", "At 633 nm, depending on the polarisation, it reflects 48% across c and 51% along c, a contrast of 3 points.", "The absorption of a small sphere of it in water has no strong, clear peak between 0.5 and 5 eV, but rises to 53 μm² per μm³ by 5 eV. The sphere's plasmon needs ε₁ near −3.5 and a small ε₂.", "From 0.89 eV to 1.52 eV, ε₁ is negative for one polarisation and positive for another, and that is the widest of several such stretches. But to count as hyperbolic it has to be larger in size than ε₂ in both, and no such range is 0.05 eV wide. Within that stretch it comes nearest at 0.97 eV, where ε is −6.2 + 32i across c and 4.5 + 23i along c."]}, "run_times": {"this_property": ["r²SCAN single point with independent-particle optics (8 atoms, 500 k-points, 119 bands, k·p interpolation between the k-points): 66 s on 4 vCPUs (AMD EPYC)."]}}